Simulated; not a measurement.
{"formula": "MgCd3S4", "space_group": "P-43m", "property": "point defect", "of": {"defect": "Cd on Mg's site"}, "method": {"name": "r²SCAN+rVV10 supercell at one k-point, searched from several starting structures in PBEsol, corrected for its size, and set against HSE06's band edges", "program": "VASP 6.6.1, with our DFT code for the band edges and the permittivity, and pydefect 0.10.1 for the correction", "known_error": "This sort of defect wasn't checked systematically, but donors' levels deeper than 0.1 eV were 0.4 eV from measured ones on average, and anion vacancies' 0.6 eV; formation energies were 0.5 eV off for Schottky and Frenkel pairs, nearly all in halides, and a like calculation of neutral oxygen vacancies was 0.8 eV off."}, "notes": ["Charges from +2 to −2 were calculated, in a supercell of 48 atoms whose images lie 10.0 Å apart. There, at one mean-value k-point, away from Γ, VASP relaxed 16 defect structures with PBEsol, and then, with r²SCAN+rVV10, the best at each charge that the defect held. A relaxation stops, often at its first step in the second functional, once it is predicted to gain under 4 meV more in the first or 8 meV in the second, and that gain is counted. One that runs out of steps may have up to 50 meV left. The size correction (after Kumagai and Oba) uses a static permittivity of 8.1.", "An electron that might trap itself beside it wasn't sought. Only the nearest neighbours are listed, so longer bonds may be left out. HSE06 often makes so wide a gap too narrow, by a few tenths of an eV or, in the widest, by over 2 eV, so levels may lie further from one edge or both than is given, and one just inside the true gap may be missed. The edges' error also passes into the formation energies of charged states, and of those with a shallow or localised carrier.", "The remaining notes are on the crystal's structure and ground state.", "The gap in r²SCAN+rVV10 is typically 20 to 30% too narrow, by our tests."], "caution": "Some of these results are doubtful; see the notes after them.", "values": {"host_band_gap_eV": 2.7, "stable_charges": [0], "transition_levels": [], "formation_energy_with_fermi_level_at_valence_band_top_eV": {"+2": 0.45, "0": -0.07}, "formation_energy_with_fermi_level_in_mid_gap_eV": -0.07, "growth_for_these_energies": {"favours_the_defect": "most", "chemical_potentials_from_elements_at_0_K_eV": {"Cd": -1.57, "Mg": -3.4}, "in_equilibrium_with": ["the phases into which the crystal would decompose, in its place", "solid CdS from the Materials Project", "solid MgS from the Materials Project"]}}, "structure": {"cell": {"a": 5.798}, "sites": [["Mg", "1a", 0, 0, 0], ["Cd", "3c", 0, 0.5, 0.5], ["S", "4e", 0.2435, 0.2435, 0.2435]], "relaxed_in": "r²SCAN+rVV10", "starting_structure": "a calculated one from the Alexandria database"}, "ground_state": {"method": "r²SCAN+rVV10", "program": "our DFT code", "energy_above_hull_meV_per_atom": 17, "magnetic_order": "none"}, "notes_on_the_results": {"notes": ["Aligned by the mean electrostatic potential, HSE06's valence-band top lies 0.38 eV below r²SCAN+rVV10's, and its conduction-band bottom 0.22 eV above r²SCAN+rVV10's, whose gap is 2.09 eV with the supercell's settings. Unless it is said below, a deep level stays put while those edges move, so its depth changes by that edge's shift.", "The defect is neutral at every Fermi level, with no level in the gap. No positive state was found to be stable in the gap (though the crossing (+2/0) lies only 0.26 eV inside the valence band).", "At a charge of 0, it has 4 S at 2.54 Å, where Mg had 4 S at 2.45 Å.", "At a charge of +2 it or the atoms near it can rearrange, but the best such structure that was found misses being stable by 0.52 eV where it comes nearest: it has 4 S at 2.42 to 2.67 Å, where Mg had 4 S at 2.45 Å, and lies 0.7 Å off the site, and 2 S atoms have moved 1.0 Å off their sites, and two S have formed a bond of 2.13 Å.", "These energies put the crystal 17 meV per atom above its competing phases of other formulas, which is within the functional's error, so it is taken as level with them, which narrows the chemical potentials' range or fixes them.", "With the Fermi level at the valence-band top, the formation energy is 3.92 eV at a charge of −1 and 8.27 eV at −2. By these runs those charges are never stable, and in a larger cell the defect may not keep them.", "When neutral it costs about nothing, so it mixes freely with the host."]}, "run_times": {"this_property": ["Our DFT code, r²SCAN single point, 2 runs (8 atoms): 6 s (54 k-points) and 8 s (256 k-points) on 4 vCPUs (AMD EPYC).", "Our DFT code, r²SCAN single point with band energies, 3 runs (8 atoms): from 7 s (54 k-points, bands at 2 k-points) to 9 s (54 k-points, bands at 19 k-points) on 4 vCPUs (AMD EPYC), summing to 24 s.", "Our DFT code, HSE06 single point (8 atoms, 54 k-points): 14 s on 16 vCPUs (AMD EPYC).", "Our DFT code, r²SCAN DFPT Γ-point phonons, permittivity and Born charges with their ground state (8 atoms, 5×5×5 k-mesh, further k-points of its own for the field's response): 25 s on 16 vCPUs (AMD EPYC).", "pydefect, finite-size charge corrections, 16 runs: 2 to 3 s each on 4 vCPUs (AMD EPYC), summing to 40 s.", "Its runs, timed or not, include those on the perfect crystal, and any on an element, but not those behind its hull of competing phases."]}}